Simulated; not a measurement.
{"formula": "Rb2U3TcO12", "space_group": "R-3m", "property": "band gap", "method": {"name": "HSE06, without phonons or spin–orbit coupling", "program": "dft", "known_error": "In our one test on a magnet of a 4d or 5d metal HSE06's gap was about 2 eV wider than the measured one, and in 44 magnetic insulators of 3d metals it missed by 0.7 eV on average."}, "notes": ["The least direct gap is taken within one spin.", "Excitations within a partly filled d shell can absorb light far below this gap.", "Spin–orbit coupling, which is left out, may change this gap.", "Coordinates of k are in the reciprocal axes of the conventional cell.", "The remaining notes are on the crystal's structure and ground state.", "r²SCAN can choose the wrong magnetic order, or give one to a crystal that really has none."], "caution": "The crystal's structure or ground state is in some doubt; see the notes after the results.", "values": {"band_gap_eV": 2.51, "gap_type": "between opposite spins", "valence_top_at": "Γ", "conduction_bottom_at": "zone-boundary point k = (0, 0, 1.5)", "least_direct_gap_eV": 2.53, "least_direct_gap_at": "Γ", "band_gap_with_spin_orbit_eV": null}, "structure": {"cell": {"a": 7.867, "c": 18.056}, "sites": [["Rb", "6c", 0, 0, 0.3677], ["U", "9d", 0.5, 0, 0.5], ["Tc", "3a", 0, 0, 0], ["O", "18h", 0.1206, 0.8794, 0.9388], ["O", "18h", 0.1275, 0.8725, 0.1947]], "relaxed_in": "r²SCAN", "starting_structure": "a calculated one from the Alexandria database"}, "ground_state": {"method": "r²SCAN", "program": "dft", "energy_above_hull_meV_per_atom": 43, "band_gap_eV": 0.9, "band_gap_with_spin_orbit_eV": 0.7, "magnetic_order": "ferromagnetic", "kind_of_order_is_decided_in_this_method": false}, "notes_on_the_results": {"notes": ["The valence top is in the majority spin, and the conduction bottom in the other.", "HSE06 with spin–orbit coupling isn't set up here for magnets. The change that the coupling makes in r²SCAN would leave a gap of 2.31 eV, but what it does to this partly filled shell there needn't hold in HSE06.", "The remaining notes are on the crystal's structure and ground state.", "The magnetic order is undecided, since the lowest states are too close to rank with confidence.", "The gap depends on the order: in r²SCAN and on the same k-points, another state, with opposed spins and no net moment, has a gap that is 0.06 eV wider."]}, "run_times": {"this_property": ["HSE06 single point with band energies (18 atoms, 3×3×3 k-mesh, bands at 3 k-points, spin-polarised): 3.4 min on 16 vCPUs (Intel Xeon)."]}}